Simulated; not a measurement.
{"formula": "MgZrBi", "space_group": "P4/nmm", "property": "electron–phonon coupling and superconductivity", "method": {"name": "Harmonic phonons and their coupling to the electrons by linear response in PBEsol, with spin–orbit coupling, and then the isotropic Eliashberg equations, with an assumed μ* of 0.13, the conventional value (arXiv:cond-mat/9604124), which we take at the phonons' root mean square energy", "program": "dft", "known_error": "In our tests on 11 heavy superconductors it gave 0.4 to 3.4 times the measured transition temperatures, and typically 0.8 times."}, "notes": ["The mesh of phonons stands for a supercell 12 Å wide. The electrons' smearing of 0.4 eV, with which the phonons were calculated, can hide a weak charge-density wave. For the sums over the Fermi surface, the phonons and their coupling were interpolated onto a much denser mesh.", "A transition temperature of zero means that none was found down to 0.1 K.", "It's in PBEsol since we don't run r²SCAN's linear response with spin–orbit coupling."], "caution": "Some of these results are doubtful; see the notes after them.", "structure": {"origin_choice": 2, "cell": {"a": 4.405, "c": 7.555}, "sites": [["Mg", "2c", 0.25, 0.25, 0.3106], ["Zr", "2a", 0.75, 0.25, 0], ["Bi", "2c", 0.25, 0.25, 0.7045]], "relaxed_in": "r²SCAN", "starting_structure": "a calculated one from the Alexandria database"}, "values": {"electron_phonon_coupling_lambda": 0.1, "lambda_by_the_element_that_moves": {"Mg": 0.02, "Zr": 0.05, "Bi": 0.03}, "three_lowest_branches_share_of_lambda_percent": 20, "most_strongly_coupled_share_of_the_zone_that_gives_half_of_lambda_percent": 35, "superconducting_temperature_K": 0.0, "superconducting_temperature_at_other_mu_star_K": {"0.10": 0, "0.16": 0}, "superconducting_temperature_anisotropic_K": 0.0, "sommerfeld_coefficient_with_phonon_enhancement_mJ_per_K2_per_mol_of_formula_units": 1.9, "states_of_both_spins_at_fermi_level_per_eV_per_atom": 0.24, "plasma_energy_eV": 2.8, "root_mean_square_fermi_speed_1e6_m_per_s": 0.54, "coupling_weighted_logarithmic_mean_phonon_energy_meV": 15, "coupling_weighted_root_mean_square_phonon_energy_meV": 18, "lambda_times_mean_square_phonon_energy_meV2": 31, "phonon_energy_below_which_half_of_lambda_lies_meV": 18, "highest_phonon_energy_meV": 30}, "ground_state": {"method": "r²SCAN", "program": "dft", "energy_above_hull_meV_per_atom": 0, "magnetic_order": "none"}, "notes_on_the_results": {"notes": ["The values aren't for the structure given, but for the one to which it relaxes again in PBEsol without spin–orbit coupling, where its volume is 2.3% smaller.", "With an eighth of the points on the mesh for the Fermi surface, λ comes out 4% higher. The full mesh's density of states is within 3% of the converged one. The phonons' own mesh wasn't refined. At q = (0, 0, 0.5), q = (0.5, 0, 0.5) and q = (0.5, 0.5, 0.5) in the reciprocal axes of the cell that is given, where a distortion would double the primitive cell, the phonons are merely interpolated, so an instability there could be missed."]}, "run_times": {"this_property": ["PBEsol single point, 2 runs (6 atoms): 2 s (75 k-points) and 10 s (640 k-points) on 4 vCPUs (Intel Xeon).", "PBEsol relaxation (6 atoms, 294 k-points, 5 steps): 11 s on 4 vCPUs (Intel Xeon).", "PBEsol+SOC DFPT electron–phonon coupling with its ground state, Boltzmann resistivity and Eliashberg equations (6 atoms, 216 k-points, 8-point q-mesh, 8,000-point fine k- and q-mesh): 44 min on 60 vCPUs (Intel Xeon).", "Together these used 44 vCPU-hours."]}}